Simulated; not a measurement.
{"formula": "Pt6Cu5Si", "space_group": "Immm", "property": "relaxed structure and formation energy", "method": {"name": "r²SCAN", "program": "our DFT code", "known_error": "On alloys and other crystals with few anions or none in our tests, it missed measured formation enthalpies by 0.05 eV per atom and volumes by 1.5% on average. Its competing phases and elements may have used any of our builds. Put on one zero, their energies agreed within 0.13 meV per atom in nine of ten, but about one magnetic run in fifty ended in another state."}, "notes": ["A learned potential took the relaxation's first steps, and DFT finished it. No distortion of lower symmetry was looked for, except any that an order of spins or orbitals brings, so the crystal may be unstable against one.", "The values with spin–orbit coupling rest on a further run, with no atom moved. All the others leave it out. In our tests on six compounds, our DFT code and VASP differed by 0.01 eV per atom on average in the coupling's effect on the formation energy.", "The hull is built from a list of measured and predicted phases of these elements, in the same method. Most of those were relaxed by a learned potential and then loosely by DFT, which in a few left the potential's cell as it was.", "In our tests the cohesive energies of 22 transition metals missed by 0.4 eV per atom on average, and a compound carries its elements' errors in proportion.", "The states at the Fermi level are averaged over about 0.1 eV.", "A label such as Pt1 counts that element's sites, in the structure's order.", "The formation energy is relative to fcc Pt, fcc Cu and diamond Si."], "caution": "Some of these results are doubtful; see the notes after them.", "structure": {"cell": {"a": 4.005, "b": 6.815, "c": 11.821}, "sites": [["Pt", "4g", 0, 0.2776, 0], ["Pt", "8l", 0, 0.2349, 0.3367], ["Cu", "2b", 0, 0.5, 0.5], ["Cu", "4i", 0, 0, 0.1572], ["Cu", "4j", 0.5, 0, 0.3156], ["Si", "2c", 0.5, 0.5, 0]], "relaxed_in": "r²SCAN", "before_relaxation": {"source": "a guess, made by putting other elements into another crystal's structure, and relaxing or resizing it with learned potentials", "space_group": "Immm", "cell": {"a": 3.991, "b": 6.899, "c": 11.78}, "sites": [["Pt", "4g", 0, 0.2799, 0], ["Pt", "8l", 0, 0.2333, 0.337], ["Cu", "2b", 0, 0.5, 0.5], ["Cu", "4i", 0, 0, 0.1544], ["Cu", "4j", 0.5, 0, 0.3143], ["Si", "2c", 0.5, 0.5, 0]]}}, "values": {"formation_energy_eV_per_atom": -0.329, "energy_above_hull_meV_per_atom": 0, "cohesive_energy_eV_per_atom": 5.18, "band_gap_eV": 0.0, "states_at_fermi_level_per_eV_per_atom": 0.35, "unenhanced_sommerfeld_coefficient_mJ_per_K2_per_mol_of_atoms": 0.83, "density_g_per_cm3": 15.61, "volume_Å3_per_atom": 13.44, "magnetic_order": "none", "formation_energy_with_spin_orbit_eV_per_atom": -0.307, "band_gap_with_spin_orbit_eV": 0.0, "states_at_fermi_level_with_spin_orbit_per_eV_per_atom": 0.35, "dimensions_of_bonding": 3, "is_polar": false, "nearest_neighbours_Å": {"Pt–Si": 2.51, "Pt–Cu": 2.55}, "neighbours": {"Pt1": "2 Si at 2.51 Å, 6 Cu (4 at 2.65 and 2 at 2.75 Å) and 4 Pt at 2.78 Å", "Pt2": "1 Si at 2.51 Å, 7 Cu at 2.55 to 2.70 Å and 4 Pt (2 at 2.78 and 2 at 2.87 Å)", "Cu1": "8 Pt (4 at 2.64 and 4 at 2.75 Å) and 4 Cu at 2.73 Å [cuboctahedron]", "Cu2": "8 Pt (2 at 2.65, 2 at 2.66 and 4 at 2.70 Å) and 4 Cu (2 at 2.73 and 2 at 2.74 Å) [cuboctahedron]", "Cu3": "8 Pt (2 at 2.55, 4 at 2.58 and 2 at 2.65 Å), 2 Cu at 2.74 Å and 2 Si at 2.96 Å [distorted cuboctahedron]", "Si": "8 Pt at 2.51 Å and 4 Cu at 2.96 Å [distorted cuboctahedron]"}, "lowest_mixture_of_other_formulas": [{"formula": "PtCu", "space_group": "R-3m", "share_of_atoms": 0.583, "formation_energy_eV_per_atom": -0.184, "structure_is_from": "the Materials Project"}, {"formula": "Pt2Si", "space_group": "I4/mmm", "share_of_atoms": 0.25, "formation_energy_eV_per_atom": -0.769, "structure_is_from": "the Materials Project"}, {"formula": "PtCu3", "space_group": "Pm-3m", "share_of_atoms": 0.167, "formation_energy_eV_per_atom": -0.158, "structure_is_from": "the Materials Project"}], "energy_above_that_mixture_meV_per_atom": -3}, "notes_on_the_results": {"notes": ["Learned potentials relaxed some other structures of this formula and put them higher, and DFT didn't calculate them, so one may still be lower. The nearest is in space group Cmmm, and is estimated to lie about 10 meV per atom higher.", "The relaxed crystal is itself among the listed phases, one built by analogy with a form of Pt₆Cu₅Sn.", "No lower state came from starting with parallel spins."]}, "run_times": {"relaxation_and_ground_state": ["The learned potential PET-MAD, first guess at the structure, which DFT may not use (12 atoms): 17 s on 4 vCPUs (AMD EPYC).", "Our DFT code, r²SCAN single point, 5 runs (12 atoms): from 17 s (225 k-points, light settings) to 41 s (540 k-points) on 4 vCPUs (Intel Xeon), summing to 2.3 min.", "Our DFT code, r²SCAN relaxation, 2 runs (12 atoms): 9 s (240 k-points, 6 steps) and 38 s (540 k-points, 4 steps) on 16 vCPUs.", "Our DFT code, r²SCAN single point with band energies (12 atoms, 300 k-points, bands at 233 k-points): 23 s on 16 vCPUs (Intel Xeon).", "Our DFT code, r²SCAN single point with density of states (12 atoms, 135 k-points, 1,080-point k-mesh for the density of states): 17 s on 16 vCPUs (Intel Xeon).", "Our DFT code, r²SCAN+SOC single point with density of states (12 atoms, 135 k-points, 1,080-point k-mesh for the density of states): 1.7 min on 16 vCPUs (Intel Xeon).", "Together these used 61 vCPU-minutes."]}}